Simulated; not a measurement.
{"formula": "LaHf2N3", "space_group": "P-3m1", "property": "relaxed structure and formation energy", "method": {"name": "r²SCAN", "program": "dft", "known_error": "On compounds other than oxides and halides in our tests, it missed measured formation enthalpies by 0.06 eV per atom and volumes by 1.6% on average. Its competing phases and elements may have used one too. Put on one zero, their energies agreed within 0.13 meV per atom in nine of ten, but about one magnetic run in fifty ended in another state."}, "notes": ["A learned potential took the relaxation's first steps, and DFT finished it. No distortion of lower symmetry was looked for, except any that an order of spins or orbitals brings, so the crystal may be unstable against one.", "The values with spin–orbit coupling rest on a further run, with no atom moved. All the others leave it out.", "The hull is built from a list of measured and predicted phases of these elements, in the same method. Most of those were relaxed by a learned potential and then loosely by DFT, which in a few left the potential's cell as it was.", "In our tests the cohesive energies of 22 transition metals missed by 0.4 eV per atom on average, and a compound carries its elements' errors in proportion.", "The states at the Fermi level are averaged over about 0.1 eV.", "A label such as N1 counts that element's sites, in the structure's order.", "The formation energy is relative to double hcp La, hcp Hf and N₂ molecules.", "Our list of phases has no other structure of this formula, so none was compared."], "structure": {"cell": {"a": 3.283, "c": 8.619}, "sites": [["La", "1a", 0, 0, 0], ["Hf", "2d", "1/3", "2/3", 0.342], ["N", "1b", 0, 0, 0.5], ["N", "2d", "1/3", "2/3", 0.7825]], "relaxed_in": "r²SCAN", "before_relaxation": {"source": "a calculated one from the Open Quantum Materials Database", "space_group": "P-3m1", "cell": {"a": 3.28, "c": 8.542}, "sites": [["La", "1a", 0, 0, 0], ["Hf", "2d", "1/3", "2/3", 0.3422], ["N", "1b", 0, 0, 0.5], ["N", "2d", "1/3", "2/3", 0.7869]]}}, "values": {"formation_energy_eV_per_atom": -1.846, "energy_above_hull_meV_per_atom": 0, "cohesive_energy_eV_per_atom": 7.02, "band_gap_eV": 0.0, "states_at_fermi_level_per_eV_per_atom": 0.23, "unenhanced_sommerfeld_coefficient_mJ_per_K2_per_mol_of_atoms": 0.54, "density_g_per_cm3": 11.1, "volume_Å3_per_atom": 13.41, "magnetic_order": "none", "formation_energy_with_spin_orbit_eV_per_atom": -1.842, "band_gap_with_spin_orbit_eV": 0.0, "states_at_fermi_level_with_spin_orbit_per_eV_per_atom": 0.23, "dimensions_of_bonding": 3, "is_polar": false, "nearest_neighbours_Å": {"Hf–N": 2.18, "La–N": 2.67}, "neighbours": {"La": "6 N at 2.67 Å, 6 La at 3.28 Å and 6 Hf at 3.50 Å [LaN₆ octahedron, angles 76 to 104°]", "Hf": "6 N (3 at 2.18 and 3 at 2.33 Å), 9 Hf (6 at 3.28 and 3 at 3.32 Å) and 3 La at 3.50 Å [HfN₆ octahedron, angles 86 to 98°]", "N1": "6 Hf at 2.33 Å", "N2": "3 Hf at 2.18 Å and 3 La at 2.67 Å"}, "lowest_mixture_of_other_formulas": [{"formula": "LaHfN2", "space_group": "R-3m", "share_of_atoms": 0.667, "formation_energy_eV_per_atom": -1.777, "structure_is_from": "Alexandria"}, {"formula": "HfN", "space_group": "P6_3/mmc", "share_of_atoms": 0.333, "formation_energy_eV_per_atom": -1.918, "structure_is_from": "OQMD"}], "energy_above_that_mixture_meV_per_atom": -22}, "notes_on_the_results": {"notes": ["The HfN in the mixture lies 39 meV per atom below a measured form, which is in space group Fm-3m (COD 1539063).", "The relaxed crystal is itself among the listed phases, one from OQMD.", "No lower state came from starting with parallel or opposed spins.", "Its electrons could fill whole bands, but these overlap the next by at least 1.84 eV."]}, "run_times": {"relaxation_and_ground_state": ["The learned potential PET-MAD, first guess at the structure, which DFT may not use (6 atoms): 10 s on 4 vCPUs (Intel Xeon).", "r²SCAN single point, 10 runs: from 5 s (6 atoms, 432 k-points, light settings) to 47 s (12 atoms, 216 k-points, spin-polarised, light settings) on 4 vCPUs, summing to 2.6 min.", "r²SCAN relaxation, 2 runs (6 atoms): 11 s (1,125 k-points, 5 steps) and 18 s (605 k-points, 6 steps) on 4 vCPUs.", "r²SCAN single point with band energies (6 atoms, 576 k-points, bands at 323 k-points): 10 s on 4 vCPUs (AMD EPYC 9R45).", "r²SCAN single point with density of states (6 atoms, 243 k-points, 1,944-point k-mesh for the density of states): 12 s on 4 vCPUs (Intel Xeon).", "r²SCAN+SOC single point with density of states (6 atoms, 243 k-points, 1,944-point k-mesh for the density of states): 43 s on 4 vCPUs (Intel Xeon).", "Together these used 17 vCPU-minutes."]}}